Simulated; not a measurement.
{"formula": "Sr2Mg12Zn7", "space_group": "P-6", "property": "plasma frequency and Fermi velocity", "method": {"name": "r²SCAN", "program": "The DFT code and BoltzTraP2 26.3.1", "known_error": "In our tests on 28 metals, its plasma frequencies missed the measured ones by 13% in the median and were mostly too high, most of all in the magnets Fe and FeSn, at 1.7 and 2.6 times the measured."}, "notes": ["BoltzTraP2 interpolated the bands from 3038 irreducible k-points. The sums over the Fermi surface are at 300 K, without spin–orbit coupling. The plasma frequency is Drude's, unscreened. All electrons are taken to have one mean free path λ, which isn't calculated. Correlations that make electrons heavier are left out."], "structure": {"cell": {"a": 11.196, "c": 4.252}, "sites": [["Sr", "1a", 0, 0, 0], ["Sr", "1d", "1/3", "2/3", 0.5], ["Mg", "3j", 0.0987, 0.3828, 0], ["Mg", "3j", 0.3885, 0.2112, 0], ["Mg", "3k", 0.0486, 0.7617, 0.5], ["Mg", "3k", 0.5434, 0.115, 0.5], ["Zn", "1e", "2/3", "1/3", 0], ["Zn", "3j", 0.0746, 0.6138, 0], ["Zn", "3k", 0.2491, 0.0399, 0.5]], "relaxed_in": "r²SCAN", "starting_structure": "a calculated one from the Alexandria database"}, "values": {"plasma_frequency_eV": 4.54, "rms_fermi_velocity_1e5_m_per_s": 6.44, "resistivity_times_mean_free_path_1e-16_ohm_m2": 16.7, "lowest_plasma_frequency_eV": 3.85, "highest_plasma_frequency_eV": 5.66, "resistivity_times_mean_free_path_along_best_axis_1e-16_ohm_m2": 11.5, "resistivity_times_mean_free_path_along_worst_axis_1e-16_ohm_m2": 21.5}, "ground_state": {"method": "r²SCAN", "program": "dft", "energy_above_hull_meV_per_atom": 23, "magnetic_order": "none"}, "notes_on_the_results": {"notes": ["The plasma frequency is 3.85 eV in the ab plane and 5.66 along c, with a root mean square of 4.54. On their own k-mesh, these sums have 0.42 states per eV and atom at the Fermi level.", "The resistivity times λ is 21.5 × 10⁻¹⁶ Ω m² in the ab plane and 11.5 along c, with a harmonic mean of 16.7."]}, "run_times": {"this_property": ["r²SCAN single point with band energies, 13 runs (21 atoms, 144 k-points): from 22 s (bands at 30 k-points) to 2.6 min (bands at 1,012 k-points) on 16 vCPUs (AMD EPYC), summing to 19 min.", "BoltzTraP2, band interpolation and Boltzmann transport, 6 runs (21 atoms): from 4 s (13 bands, 30 irreducible k-points) to 67 s (14 bands, 3,038 irreducible k-points) on 4 vCPUs (Intel Xeon), summing to 1.7 min.", "Together these used 5.2 vCPU-hours."]}}